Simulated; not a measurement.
{"formula": "Rb3Na2OsO6", "space_group": "C2/m", "property": "relaxed structure and formation energy", "method": {"name": "r²SCAN", "program": "dft", "known_error": "On oxides and halides in our tests, it missed measured formation enthalpies by 0.07 eV per atom and volumes by 1% on average. Its competing phases and elements may have used any of our builds. Put on one zero, their energies agreed within 0.13 meV per atom in nine of ten, but about one magnetic run in fifty ended in another state."}, "notes": ["A learned potential took the relaxation's first steps, and DFT finished it. No distortion of lower symmetry was looked for, except any that an order of spins or orbitals brings, so the crystal may be unstable against one.", "The values with spin–orbit coupling rest on a further run, with no atom moved and the spins started along c. All the others leave it out.", "The hull is built from a list of measured and predicted phases of these elements, in the same method. Most of those were relaxed by a learned potential and then loosely by DFT, which in a few left the potential's cell as it was.", "In our tests the cohesive energies of 22 transition metals missed by 0.4 eV per atom on average, and a compound carries its elements' errors in proportion.", "A label such as Rb1 counts that element's sites, in the structure's order.", "The formation energy is relative to bcc Rb, bcc Na, hcp Os and O₂ molecules.", "Our list of phases has no other structure of this formula, so none was compared.", "Its two gaps alone don't show whether spin–orbit coupling has inverted the bands.", "Without a U, r²SCAN can turn an insulating oxide or halide with moments into a metal.", "The magnetic orders were compared without spin–orbit coupling, which is strong on Os, and can change which is lowest.", "r²SCAN can give a metal moments that are too large, or that the real one lacks, and can choose the wrong order."], "caution": "Some of these results are doubtful; see the notes after them.", "values": {"formation_energy_eV_per_atom": -1.502, "energy_above_hull_meV_per_atom": 34, "cohesive_energy_eV_per_atom": 3.97, "band_gap_eV": 0.0, "states_at_fermi_level_per_eV_per_atom": 0.13, "unenhanced_sommerfeld_coefficient_mJ_per_K2_per_mol_of_atoms": 0.32, "density_g_per_cm3": 5.23, "volume_Å3_per_atom": 15.58, "magnetic_order": "ferromagnetic", "kind_of_order_is_decided_in_this_method": false, "net_moment_μB_per_formula_unit": 1.0, "formation_energy_with_spin_orbit_eV_per_atom": -1.505, "band_gap_with_spin_orbit_eV": 0.06, "dimensions_of_bonding": 3, "is_polar": false, "nearest_neighbours_Å": {"Os–O": 1.9, "Na–O": 2.43, "Rb–O": 2.7}, "neighbours": {"Rb1": "6 O (4 at 2.70 and 2 at 3.06 Å)", "Rb2": "6 O (2 at 2.71, 2 at 2.72 and 2 at 3.06 Å)", "Na": "6 O (2 at 2.43, 2 at 2.47 and 2 at 2.49 Å)", "Os": "6 O (4 at 1.90 and 2 at 1.93 Å) [OsO₆ octahedron]", "O1": "1 Os at 1.93 Å, 2 Na at 2.47 Å and 3 Rb (2 at 2.72 and 1 at 3.06 Å)", "O2": "1 Os at 1.90 Å, 2 Na at 2.43 and 2.49 Å and 3 Rb (1 at 2.70, 1 at 2.71 and 1 at 3.06 Å)"}, "shortest_distances_of_other_pairs_Å": {"Rb–Rb": 3.33, "Na–Na": 3.37, "Na–Os": 3.41, "Rb–Na": 3.61, "Rb–Os": 3.67}, "lowest_mixture_of_other_formulas": [{"formula": "Rb4OsO6", "space_group": "R-3c", "share_of_atoms": 0.344, "formation_energy_eV_per_atom": -1.534, "structure_is_from": "Alexandria"}, {"formula": "Rb4OsO5", "space_group": "P-1", "share_of_atoms": 0.312, "formation_energy_eV_per_atom": -1.523, "structure_is_by_analogy": true}, {"formula": "Na5OsO6", "space_group": "C2/m", "share_of_atoms": 0.25, "formation_energy_eV_per_atom": -1.619, "structure_is_from": "the Materials Project"}, {"formula": "Na2O", "space_group": "Fm-3m", "share_of_atoms": 0.094, "formation_energy_eV_per_atom": -1.356, "structure_is_from": "the Materials Project"}], "energy_above_that_mixture_meV_per_atom": 34}, "structure": {"cell": {"a": 5.939, "b": 10.269, "c": 6.425, "beta": 107.39}, "sites": [["Rb", "2a", 0, 0, 0], ["Rb", "4g", 0, 0.3238, 0], ["Na", "4h", 0, 0.1641, 0.5], ["Os", "2d", 0, 0.5, 0.5], ["O", "4i", 0.2965, 0, 0.6843], ["O", "8j", 0.1917, 0.3685, 0.6727]], "relaxed_in": "r²SCAN", "before_relaxation": {"source": "a calculated one from the Alexandria database", "space_group": "C2/m", "cell": {"a": 6.057, "b": 10.493, "c": 6.479, "beta": 107.61}, "sites": [["Rb", "2a", 0, 0, 0], ["Rb", "4g", 0, 0.325, 0], ["Na", "4h", 0, 0.1658, 0.5], ["Os", "2d", 0, 0.5, 0.5], ["O", "4i", 0.2997, 0, 0.6834], ["O", "8j", 0.1916, 0.3687, 0.6748]]}}, "notes_on_the_results": {"notes": ["The states at the Fermi level are averaged over about 0.1 eV. Its bands overlap so little that this average may be what gives it most of them, so they and the Sommerfeld coefficient are only rough.", "Through its 6 O, Na shares edges with 3 Na and 3 Os. Through its 6 O, Os shares edges with 6 Na. That count leaves out Rb.", "The magnetic order is undecided, since the lowest states are too close to rank with confidence.", "A distortion to a lower symmetry strains the crystal by up to 0.5% and shifts atoms by up to 0.03 Å, which is averaged out in the structure that is given. Before that averaging, Os has 6 O (2 at 1.87, 2 at 1.92 and 2 at 1.93 Å).", "Any gap is under 0.05 eV, as the valence and conduction bands touch or nearly do. They are at most 0.04 eV apart."]}, "run_times": {"relaxation_and_ground_state": ["The learned potential PET-MAD, first guess at the structure, which DFT may not use (12 atoms): 9 s on 4 vCPUs (Intel Xeon).", "r²SCAN single point, 5 runs (12 atoms): from 5 s (100 k-points, light settings) to 10 s (120 k-points, spin-polarised, light settings) on 4 vCPUs (AMD EPYC), summing to 41 s.", "r²SCAN single point, 13 runs (spin-polarised): from 6 s (24 atoms, 48 k-points, light settings) to 82 s (48 atoms, 60 k-points) on 16 vCPUs, summing to 5.8 min.", "r²SCAN relaxation, 5 runs (spin-polarised): from 32 s (24 atoms, 147 k-points, 3 steps) to 5.6 min (48 atoms, 60 k-points, 12 steps) on 16 vCPUs, summing to 8.4 min.", "r²SCAN single point with band energies, 3 runs (12 atoms, 567 k-points, spin-polarised): from 34 s (bands at 22 k-points) to 45 s (bands at 647 k-points) on 16 vCPUs (Intel Xeon), summing to 2.0 min.", "r²SCAN single point with density of states (12 atoms, 100 k-points, 800-point k-mesh for the density of states, spin-polarised): 43 s on 16 vCPUs (AMD EPYC).", "r²SCAN+SOC single point with density of states (12 atoms, 100 k-points, 800-point k-mesh for the density of states): 7.5 min on 16 vCPUs (Intel Xeon).", "r²SCAN+SOC single point with band energies, 2 runs (12 atoms, 100 k-points): 18 s (bands at 20 k-points) and 31 s (with a search for the band edges over many further k-points) on 16 vCPUs.", "Together these used 6.8 vCPU-hours."]}}